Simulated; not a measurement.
{"material": "amorphous Zn₃₅In₃₃Ga₃₂ oxide", "nominal_atomic_percent": {"Ga": 13.76, "In": 14.19, "O": 56.99, "Zn": 15.05}, "how_its_cells_were_made": "The learned potential PET-MAD-S 1.6 cooled 6 melts of about 100 atoms (starting temperature 2900 to 3600 K) at 64 to 220 K/ps, with its pressure corrected to DFT's, to 45% of their starting temperature, and then to 300 K in a few ps. VASP, in r²SCAN+rVV10 without spin, then relaxed each glass's atoms and volume at 0 K. Springs kept the hot anions from pairing. So fast a quench leaves more disorder than a real glass has, and the composition may really crystallise or unmix.", "cell": "Number 1 of 6. One cell's values scatter about the glass's.", "atoms_in_the_cell": {"Ga": 14, "In": 14, "O": 57, "Zn": 15}, "structure": {"method": "A learned potential's quench, last relaxed in r²SCAN+rVV10 by our DFT code.", "cubic_cell_side_angstrom": 10.73, "positions_angstrom": {"Ga": [[4.77, 8.43, 8.06], [4.9, 2.77, 2.69], [4.43, 7.1, 2.67], [5.15, 5.41, 8.14], [9.61, 9.21, 9.42], [2.77, 6.58, 10.31], [3.89, 1.78, 5.47], [1.3, 2.9, 3.87], [0.54, 0.54, 5.4], [8.3, 8.87, 1.54], [1.81, 8.79, 8.66], [8.03, 0.07, 4.16], [5.0, 10.35, 3.43], [2.19, 4.97, 2.24]], "In": [[9.07, 3.06, 4.12], [8.86, 1.8, 9.96], [1.96, 8.41, 4.14], [8.01, 5.56, 5.9], [10.38, 4.32, 0.63], [10.65, 0.5, 1.83], [7.2, 5.65, 2.2], [10.05, 3.25, 7.29], [2.71, 9.58, 1.1], [5.25, 3.55, 10.66], [4.36, 5.2, 5.11], [5.62, 0.12, 10.62], [6.59, 2.69, 7.02], [2.26, 4.34, 8.47]], "O": [[5.61, 6.65, 1.29], [8.88, 10.37, 2.41], [9.7, 3.7, 9.37], [8.35, 3.53, 6.1], [1.23, 9.58, 5.65], [1.15, 5.61, 9.91], [8.46, 5.18, 0.58], [2.27, 10.5, 8.48], [3.34, 6.9, 4.25], [8.64, 6.11, 8.0], [10.23, 0.17, 10.0], [7.02, 9.35, 0.34], [4.34, 9.2, 10.66], [6.92, 1.73, 10.71], [0.03, 1.32, 7.04], [2.12, 1.75, 5.08], [8.26, 7.48, 2.72], [6.64, 9.62, 3.77], [4.25, 1.74, 10.19], [2.4, 4.51, 4.06], [3.6, 5.08, 7.06], [0.63, 4.96, 7.25], [3.93, 5.14, 9.71], [7.62, 1.79, 3.57], [5.03, 0.97, 2.19], [5.73, 8.32, 6.44], [8.28, 9.45, 8.23], [3.68, 3.61, 1.54], [1.84, 0.69, 1.17], [1.16, 3.39, 1.97], [6.32, 4.1, 8.94], [4.53, 2.17, 7.15], [4.77, 3.11, 4.48], [5.9, 7.08, 8.8], [0.06, 3.75, 4.99], [6.31, 3.68, 1.83], [6.08, 4.99, 6.47], [8.34, 7.58, 5.72], [1.69, 2.64, 9.43], [3.92, 8.97, 2.79], [1.74, 8.22, 10.5], [0.08, 8.28, 8.19], [8.24, 1.86, 8.05], [5.23, 10.21, 8.34], [8.52, 5.05, 3.8], [1.02, 9.07, 2.37], [9.52, 2.32, 1.2], [7.05, 0.82, 5.9], [0.37, 5.88, 1.99], [10.71, 1.44, 3.77], [3.17, 7.58, 8.42], [9.54, 8.26, 0.24], [5.81, 6.28, 3.87], [0.33, 7.08, 4.8], [4.33, 0.05, 5.07], [9.42, 10.32, 5.34], [2.98, 6.47, 1.48]], "Zn": [[8.04, 4.97, 9.46], [0.87, 1.0, 8.81], [0.39, 7.61, 1.12], [7.57, 2.08, 1.73], [5.75, 10.28, 6.38], [5.84, 7.87, 10.65], [2.53, 2.32, 0.47], [1.08, 5.39, 5.37], [10.15, 8.52, 5.89], [9.83, 6.54, 3.4], [8.59, 0.24, 7.05], [10.55, 6.3, 8.49], [6.73, 7.88, 4.61], [3.81, 0.91, 8.46], [7.5, 7.82, 7.6]]}}, "density": {"method": "The volume that VASP's r²SCAN+rVV10 gave after the learned potential's quench.", "known_error": "It was 4% from the measured density (root mean square) in 45 oxide glasses and dense films.", "g_per_cm3": 6.02}, "thermal_conductivity": {"method": "Calculated by the harmonic theory of Allen and Feldman, in r²SCAN+rVV10 without spin, by our plane-wave PAW DFT code. That relaxed the cell's atoms again at its volume, to 0.003 eV/Å, and found its force constants by perturbation theory, at 500 eV and Γ. They were interpolated to 4×4×4 wavevectors, with the long-ranged forces of the Born charges. A mode's diffusivity sums its couplings to the others by the heat flux, and we gave that sum's delta function a Gaussian's standard deviation of 1 meV, which is four spacings of the lower half of the modes. The modes have Bose–Einstein statistics, and the structure is frozen at every temperature. Anharmonicity, the long free paths of sound waves, any electrons' heat and a film's interfaces are left out.", "known_error": "It usually reads low, and it failed its check on films. For about 55 bulk oxide glasses at room temperature, it gave a median 0.8 of the measured value, and 0.65 to 1.1 for eight in ten. About a quarter of those were measured as diffusivities, which we multiplied by our own heat capacities. For 19 oxide and nitride films the median was 0.8 too, but that range was 0.5 to 1.6, and it predicted the changes between one laboratory's films no better than assuming none. In–Zn and In–Ga–Zn oxides read 0.45 to 0.75, and no oxide of Hf or Zr could be checked. Other temperatures are nearly unchecked, and the cold values can be much lower still, as Si₃N₄'s was at 100 K.", "at_300_k_w_per_m_k": 0.797, "along_x_y_and_z_at_300_k_w_per_m_k": [0.855, 0.745, 0.791], "by_temperature_w_per_m_k": {"100 K": 0.46, "150 K": 0.598, "200 K": 0.691, "250 K": 0.754, "300 K": 0.797, "400 K": 0.849, "500 K": 0.877, "600 K": 0.893}}, "dielectric_response": {"method": "Perturbation theory in r²SCAN+rVV10 by our DFT code, on a shifted 2×2×2 mesh, with the ions' part from the harmonic modes at Γ. One soft mode can dominate that part in a cell.", "known_error": "These weren't themselves checked against measurements. In 356 oxide cells both constants were a median 2% above those of a method in VASP, whose static constant erred by about 25% against measured oxides. That one was 1.6 to 1.8 times too high for five of nine films with much La or Zr, and only 0.4 to 0.6 of the four highest measured constants, those of Nb₂O₅, SrTa₂O₆, LaLuO₃ and a bismuth borate.", "electronic_dielectric_constant": 4.17, "static_dielectric_constant": 14.1, "mean_born_charges_e": {"Ga": 2.92, "In": 3.21, "O": -2.06, "Zn": 2.12}}, "notes_on_the_results": {"remarks": ["1 of the 6 melts showed Bragg peaks at first, and ended amorphous only when cooled again, faster."]}, "run_times": ["r²SCAN+rVV10 relaxation, perturbation theory with a field and Allen–Feldman sums in our DFT code (100 atoms): 638 s on 16 vCPUs (AMD EPYC)."]}